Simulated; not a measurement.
{"formula": "LiI2Br", "space_group": "P1", "property": "refractive index and optical absorption", "method": {"name": "r²SCAN+rVV10 by independent particles, moved to HSE06's gap, without excitons, local fields, phonons or spin–orbit coupling", "program": "dft", "known_error": "In our tests on 54 crystals with direct gaps over 1.2 eV, it missed the refractive index measured below the gap by 3% on average, while Abbe numbers were about a quarter too high, and absorption near the edge was often only half the measured."}, "notes": ["Local fields would lower the index and the absorption most for light polarised perpendicular to its layers. In our tests on four layered semiconductors, that index less the one within the layers was 0.2 to 0.6 too high, so a large birefringence may be half the real one, and a small one many times too small or of the wrong sign. If p, d or f levels of I form a band edge, spin–orbit coupling mixes them, which can brighten a weak or forbidden transition, though not one that parity forbids, and can shrink the spread between polarisations.", "The onsets share the error of HSE06's gap. In our tests on 150 semiconductors to which it gave 1 to 4 eV, HSE06 missed the measured gap by 0.3 eV on average, and was up to about 1 eV too narrow in ionic ones.", "The remaining notes are on the crystal's structure and ground state.", "The gap of a halide in r²SCAN+rVV10 is typically 25 to 35% too narrow, by our tests."], "caution": "Some of these results are doubtful; see the notes after them.", "structure": {"cell": {"a": 4.231, "b": 4.212, "c": 16.436, "alpha": 88.35, "beta": 88.61, "gamma": 62.57}, "sites": [["Li", "1a", 0, 0, 0], ["Li", "1a", 0.3475, 0.3721, 0.7938], ["I", "1a", 0.3043, 0.1486, 0.4402], ["I", "1a", 0.6039, -0.0923, 0.1383], ["I", "1a", 0.8959, 0.5827, 0.2886], ["I", "1a", 0.983, 0.4467, 0.5858], ["Br", "1a", 0.3372, 0.35, 0.9501], ["Br", "1a", 0.6913, 0.7139, 0.7582]], "relaxed_in": "r²SCAN+rVV10", "starting_structure": "a calculated one from the Alexandria database"}, "values": {"refractive_index_at_long_wavelengths": 2.45, "electronic_permittivity": 6.02, "refractive_index_at_589_nm": 2.92, "refractive_index_at_589_nm_by_polarisation": {"at 31° from a": 1.85, "at 59° from b": 2.74, "nearly perpendicular to the ab plane": 3.83}, "birefringence_at_long_wavelengths": 1.267, "birefringence_at_589_nm": 1.978, "abbe_number": null, "onset_of_direct_absorption_at_1_per_μm_eV": 2.42, "onset_above_band_gap_eV": 0.51, "onset_of_direct_absorption_at_10_per_μm_eV": 2.59, "direct_absorption_at_589_nm_per_μm": 0.068, "efficiency_of_an_ideal_solar_cell_0.5_μm_thick_by_direct_absorption_percent": 12.5}, "ground_state": {"method": "r²SCAN+rVV10", "program": "dft", "energy_above_hull_meV_per_atom": 52, "magnetic_order": "none"}, "notes_on_the_results": {"notes": ["Every transition is moved up by 0.64 eV, which makes the least direct gap 1.92 eV, as in HSE06. That is also its band gap.", "The transition across r²SCAN+rVV10's least direct gap, at Γ, is forbidden or nearly so: its Kane energy 2|p|²/m is under 0.01 eV. The first transition at that point whose mean Kane energy is 1 eV or more lies 1.41 eV higher.", "Direct absorption that is under 1 per μm, but can still matter in a thick piece, begins at the least direct gap of 1.92 eV.", "Some polarisation reaches 1 per μm at 2.34 eV, and at 2.66 eV all of them do, a spread of 0.32 eV. The first polarisation lies at 47° from b and the last at 31° from a, 78° apart.", "Up to 9 eV, the mean ε₂, smoothed by 0.1 eV, has peaks of 12 at 3.1 eV and 6.6 at 8.5 eV.", "Light of 589 nm lies above the direct gap, so the index there is the real part of a complex one, which we haven't tested and which can change fast with the wavelength. The mean index rises by 0.9398 from 656 to 486 nm, for an Abbe number of 2.0, which doesn't count, since the crystal absorbs at or near those wavelengths.", "Sunlight (AM1.5G) offers 16.5 mA/cm² above the band gap of 1.92 eV, of which a film 500 nm thick on a mirror, with no reflection at its front, absorbs 8.5. With only the radiative loss of a perfect absorber with that gap, a film's efficiency would be 12.5%.", "Spin–orbit coupling, which is left out, narrows the band gap by 0.08 eV, but hardly changes the least direct one.", "The remaining notes are on the crystal's structure and ground state.", "The crystal's relaxation moved far from the starting structure."]}, "run_times": {"this_property": ["HSE06 single point with band energies (8 atoms, 60 k-points, bands at 6 k-points): 46 s on 16 vCPUs (Intel Xeon).", "r²SCAN+rVV10 single point with independent-particle optics (8 atoms, 70 k-points, 90 bands, k·p interpolation between the k-points): 91 s on 4 vCPUs (Intel Xeon).", "r²SCAN+rVV10 single point with independent-particle optics (8 atoms, 70 k-points, 1 k-point for the optics, 14 empty bands): 61 s on 4 vCPUs (Intel Xeon).", "Together these used 22 vCPU-minutes."]}}